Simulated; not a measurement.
{"formula": "HfTi3O8", "space_group": "P-1", "property": "point defect", "of": {"defect": "Cl on O's site", "site": ["O", "2i", 0.4231, 0.6312, 0.6524]}, "method": {"name": "HSE06 supercell at one k-point, with the atoms held where r²SCAN left them after a search in PBEsol, and corrected for its size", "program": "VASP 6.6.1, with our DFT code for the band gap and the permittivities, and pydefect 0.10.1 for the correction", "known_error": "Twenty donors' levels were 0.13 eV from measured ones on average, but the eight deeper than 0.1 eV were 0.3 off and the worst 1.2."}, "notes": ["Only the nearest neighbours are listed, so longer bonds may be left out.", "In such a compound of Ti, HSE06's gap may be too wide as well as too narrow, and the levels' depths err with it.", "The remaining notes are on the crystal's structure and ground state.", "The gap in r²SCAN is typically 20 to 30% too narrow, by our tests."], "structure": {"cell": {"a": 4.891, "b": 5.16, "c": 9.853, "alpha": 91.16, "beta": 90.99, "gamma": 99.23}, "sites": [["Hf", "2i", 0.2148, 0.2923, 0.228], ["Ti", "2i", 0.2172, 0.2761, 0.7245], ["Ti", "2i", 0.2349, 0.7904, 0.5234], ["Ti", "2i", 0.2372, 0.7901, 0.0265], ["O", "2i", 0.0377, 0.0412, 0.3764], ["O", "2i", 0.0461, 0.0427, 0.8702], ["O", "2i", 0.0598, 0.5562, 0.3781], ["O", "2i", 0.0687, 0.5327, 0.881], ["O", "2i", 0.4231, 0.6312, 0.6524], ["O", "2i", 0.4411, 0.1368, 0.5934], ["O", "2i", 0.4409, 0.6567, 0.1605], ["O", "2i", 0.4441, 0.1448, 0.0863]], "relaxed_in": "r²SCAN", "starting_structure": "an ordered model of a disordered alloy, made by putting other elements into a structure from the Materials Project or the Crystallography Open Database and relaxing it with the learned potential PET-OMat"}, "values": {"host_band_gap_eV": 4.06, "stable_charges": [1, 0], "further_charges_may_be_stable": true, "transition_levels": [{"charges": "+1/0", "above_valence_band_eV": 3.37, "below_conduction_band_eV": 0.69}]}, "ground_state": {"method": "r²SCAN", "program": "our DFT code", "energy_above_hull_meV_per_atom": 50, "magnetic_order": "none"}, "notes_on_the_results": {"notes": ["Charges from +1 to −1 were calculated, in a supercell of 96 atoms whose images lie 10.3 Å apart. There, at one mean-value k-point, away from Γ, VASP relaxed ten defect structures with PBEsol, and then, with r²SCAN, the best at each charge that the defect held. A relaxation stops, often at its first step in the second functional, once it is predicted to gain under 4 meV more in the first or 8 meV in the second, and that gain is counted. One that runs out of steps may have up to 50 meV left. The size correction (after Kumagai and Oba) uses a static permittivity of 20 to 37 by axis. Of three sites it is on the one that is lowest at a charge of +1, by 0.29 and 0.72 eV in PBEsol. Its other charges were started only there, and on another site its levels may differ. Of the eight sites that O has, only three were calculated.", "VASP then ran HSE06 on two of the defect's structures and on the perfect cell, with the atoms held. Those are the states that were stable in r²SCAN or might become so, and the hybrid hasn't tested any other charge. The valence-band top is the perfect cell's highest level, moved by r²SCAN's step from its k-point to the true top, and the gap of 4.1 eV is HSE06's by our DFT code. These values leave out spin–orbit coupling, which hardly changes the ground state's gap.", "As the Fermi level rises through the gap, the defect's charge goes from +1 to 0. (+1/0) lies 3.37 eV above the valence-band top and 0.69 eV below the conduction-band bottom. No negative state was found to be stable in the gap (but no starting structure put a second electron into the first one's distortion).", "Counting from the valence-band top, the study from r²SCAN's energies, in the same gap, has (+1/0) at 3.52 eV. That study's energy at a charge of 0 isn't plain r²SCAN's, whose self-interaction tends to spread a carrier. The trapped electron's energy is taken from its orbital, as calculated in the same structure without that carrier.", "At a charge of +1, it has 2 Ti at 2.28 to 2.40 Å, 1 Hf at 2.41 Å and 4 O at 2.57 to 2.78 Å, where O had 2 Ti at 1.84 to 2.09 Å, 1 Hf at 2.09 Å and 4 O at 2.42 to 2.67 Å. At a charge of 0, with one unpaired electron and 74% of the atoms' spin on one Ti, it has 2 Ti at 2.27 to 2.38 Å, 1 Hf at 2.40 Å and 3 O at 2.57 to 2.71 Å, where O had 2 Ti at 1.84 to 2.09 Å, 1 Hf at 2.09 Å and 3 O at 2.42 to 2.62 Å.", "With self-interaction taken out, the study in r²SCAN traps an electron 0.54 eV from the conduction-band bottom, at a charge of 0. Methods can differ by half an eV or more on such a carrier, even on one structure."]}, "run_times": {"this_property": ["Our DFT code, r²SCAN single point (24 atoms, 40 k-points): 13 s on 4 vCPUs (AMD EPYC).", "Our DFT code, HSE06 single point with band energies (24 atoms, 50 k-points, bands at 5 k-points): 3.5 min on 16 vCPUs (AMD EPYC).", "Our DFT code, r²SCAN single point with band energies (24 atoms, 96 k-points, bands at 4 k-points): 9 s on 16 vCPUs (AMD EPYC).", "Our DFT code, r²SCAN DFPT Γ-point phonons, permittivity and Born charges with their ground state (24 atoms, 64 k-points, 64-point k-mesh for the density and further k-points of its own for the field's response): 1.7 min on 16 vCPUs (AMD EPYC).", "pydefect, finite-size charge corrections, 17 runs: 2 to 3 s each on 4 vCPUs (Intel Xeon), summing to 41 s.", "Its runs, timed or not, include those on the perfect crystal, and the semilocal search for the defect's structures."]}}